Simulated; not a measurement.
{"material": "amorphous SiO₂/largely crystalline HfO₂ with an oxide layer of 50% Ta and 50% Y, at 3.6×10¹⁴ cations/cm²", "family": "thinner and thicker dipole layers between amorphous silica and largely crystalline hafnia", "design": {"dopant": "Y", "codopant": "Ta", "share": 50, "cations": 4}, "added_cations_1e14_per_cm2": {"Ta": 1.81, "Y": 1.81}, "method": "Learned potentials made this structure. NEP89 quenched the two films, and PET-MAD relaxed them, and then, with every mass set to 25 u, melted the middle of the stack at 5000 K, held it at 3200 K for 4.5 ps, cooled it to 1400 K in 9 ps and then to 100 K, and relaxed it. r²SCAN at 500 eV (PAW, Γ point, dipole correction) then relaxed it for up to 12 steps, towards 0.12 eV/Å. Atoms tagged 0 stayed where the potentials put them, and those tagged 2 moved as one body. The undoped stacks' and crystalline oxides' values were calculated beforehand in the DFT code, with the same PAW files. A threshold shift is the vacuum step of a blank, which is the same stack with a layer of HfO₂, less this stack's. The blank's layer has as many cations as this one. What HSE06 adds to the blank is taken from a blank with eight. No cell was tested for whether bonds still join the silica to the hafnia.", "check_against_measurements": "At this dose the method failed its check. With La, Al and Y, mean shifts from the blank were 0.165 V off, where predicting no shift gives 0.166, though the three came out in the measured order. From the stack with no layer, which wasn't the check's zero, they were 0.05 V off. The measured values were interpolated or scaled from other doses, and the other elements and quantities are unchecked at this one. Measured with Ta alone, in other stacks: about +0.1 V from a cap of unknown dose (Sato et al., VLSI Symposium 2008). Measured with Y alone, in other stacks: −0.14 V for 0.1 nm of its oxide, and −0.22 V for 0.7 nm (Zheng et al., IEEE Transactions on Electron Devices, 2022).", "limits": "There is no silicon channel, gate metal or fixed charge, and the layer was put at the interface by hand. The potentials have no explicit long-range electrostatics. PET-MAD's energies favour large dipoles more than r²SCAN's do, so it probably exaggerates differences between layers. The slab's free faces can set its gap. The melt's height is fixed by an assumed volume for each oxide, which the added thickness mostly repeats.", "note": "This is one small glass. Its step scatters from glass to glass by 0.6 to 1.2 V, depending on the layer, so only the mean of many is a prediction. A state's shares are as the DFT code divides it among the atoms, and another division would give other shares.", "zero_of_the_shifts": "The blank only adds HfO₂ to HfO₂, which should shift nothing, yet its vacuum step lies 0.21 ± 0.05 V from that of the stack with no layer, for an unknown cause. So the zero of these shifts is unsure by about that much, and those from the blank were mostly more negative than the measured ones. This layer's mean shift is negative from the blank and positive from the stack with no layer, so the calculation doesn't show which way it moves a threshold.", "threshold_shift_of_all_cells_V": {"mean": -0.13, "standard_error": 0.082, "cells": 127, "mean_from_the_stack_with_no_layer": 0.084}, "r2SCAN": {"vacuum_step_hafnia_less_silica_eV": -2.333, "slab_gap_eV": 3.005, "highest_filled_state_shares": {"Si": 0.05, "O": 0.94, "Hf": 0.0, "Ta": 0.0, "Y": 0.01}, "lowest_empty_state_shares": {"Si": 0.01, "O": 0.38, "Hf": 0.38, "Ta": 0.23, "Y": 0.0}, "threshold_shift_V": 1.101, "largest_force_left_eV_per_angstrom": 0.167, "dopants": {"Ta": {"effective_coordination_number": 5.53, "oxygen_bond_angstrom": 1.967, "share_of_its_oxygens_on_Si": 0.25, "share_of_its_oxygens_on_Hf": 0.75}, "Y": {"effective_coordination_number": 3.99, "oxygen_bond_angstrom": 2.195, "share_of_its_oxygens_on_Si": 0.62, "share_of_its_oxygens_on_Hf": 0.25}}, "Si_O_Si_bridges": 42, "oxygens_on_one_Si": 12, "O_O_bonds": 0}, "structure_from_the_learned_potentials": {"cell_angstrom": [10.5, 10.5, 28.0], "elements": "Si Si O O Si O Si O Si Si O O O O O O Si O O Si O O Si O O O O O Si O O O O Si O O Si Si O O Si O Si Si O O Si Si O O O O O O Si O O O O O O O Si O O Si O Si Si O O Si O O O Hf Hf O Hf Hf O Hf Hf O O O O O O Hf O O O O O O O O O Hf Hf O O O Hf Hf O O O Hf O O O O Hf O Hf O O Hf Hf O Hf Hf Hf Hf O O O O O Hf O Hf O O O O O Hf O O O Hf O O Ta Y O O Ta O Y O O O", "tags": "101011110001111000100001101100000001100111100011101010011100011000010001112212221112122122111221222121121112122221211122121121211122221121211122111111111111", "positions_angstrom": [[0.791, 4.023, 12.048], [3.743, 7.962, 6.289], [9.332, 7.616, 13.18], [6.683, 7.696, 8.184], [9.19, 6.353, 12.189], [1.179, 7.634, 9.679], [6.136, 0.396, 14.607], [2.714, 5.608, 9.334], [7.82, 4.75, 7.342], [2.595, 2.684, 7.618], [5.491, 1.182, 6.455], [4.542, 2.759, 12.836], [4.733, 10.274, 15.182], [6.296, 2.036, 14.937], [5.995, 9.68, 10.324], [7.615, 5.301, 8.861], [2.109, 6.927, 8.599], [10.08, 1.79, 8.455], [7.79, 5.583, 12.635], [6.416, 6.373, 9.069], [4.412, 10.348, 8.417], [3.906, 3.559, 7.938], [4.159, 0.345, 6.881], [10.416, 0.285, 13.304], [5.819, 0.401, 12.987], [9.396, 4.462, 7.179], [4.968, 5.078, 13.105], [4.425, 1.172, 10.761], [6.806, 7.455, 6.572], [1.114, 6.364, 7.467], [6.284, 1.548, 8.952], [2.072, 2.208, 9.055], [2.573, 7.153, 5.437], [4.028, 4.717, 9.059], [5.128, 5.672, 8.406], [0.484, 3.616, 10.5], [10.115, 8.056, 9.763], [6.64, 1.864, 7.386], [7.368, 5.939, 6.317], [2.425, 4.274, 12.283], [10.435, 1.717, 14.17], [10.489, 5.4, 12.308], [9.838, 0.068, 11.696], [9.496, 8.738, 6.644], [3.752, 9.564, 5.989], [1.523, 3.654, 6.945], [4.523, 1.166, 12.34], [0.566, 2.183, 9.7], [4.461, 4.164, 10.537], [0.493, 5.216, 5.249], [1.262, 1.637, 15.147], [6.892, 3.44, 7.109], [0.238, 2.942, 13.136], [9.544, 8.254, 8.205], [1.056, 6.641, 5.874], [9.161, 7.015, 10.645], [10.284, 9.295, 10.774], [0.213, 1.198, 10.911], [3.296, 7.754, 7.853], [2.926, 1.389, 6.728], [8.011, 1.134, 6.989], [3.188, 0.582, 13.074], [4.034, 4.152, 12.072], [10.473, 7.84, 5.692], [5.292, 7.533, 5.957], [9.605, 1.288, 6.961], [10.063, 10.273, 6.579], [5.338, 0.398, 9.619], [0.107, 3.94, 6.241], [7.954, 8.522, 6.102], [10.096, 2.412, 5.852], [6.423, 6.006, 13.491], [3.32, 2.475, 18.449], [0.517, 9.246, 19.171], [1.956, 4.043, 20.934], [8.675, 0.542, 22.316], [7.688, 2.428, 16.472], [4.674, 7.548, 20.74], [3.429, 0.544, 22.325], [6.09, 2.294, 21.215], [5.648, 7.504, 17.076], [1.811, 9.294, 17.528], [1.728, 2.148, 17.269], [9.926, 4.046, 20.73], [3.053, 0.435, 17.075], [9.925, 0.545, 20.733], [4.725, 2.298, 22.692], [9.153, 1.97, 15.16], [4.674, 0.548, 20.738], [0.842, 5.794, 21.215], [0.531, 5.912, 18.786], [7.305, 9.988, 15.243], [0.557, 2.358, 19.051], [9.924, 7.546, 20.73], [1.955, 7.546, 20.935], [5.744, 2.289, 19.21], [9.973, 2.297, 22.69], [7.533, 9.295, 22.739], [7.532, 5.79, 22.744], [6.901, 9.165, 17.134], [6.09, 9.294, 21.217], [3.586, 2.316, 15.495], [8.484, 9.459, 18.419], [2.282, 2.295, 22.751], [9.597, 7.571, 18.526], [9.694, 0.536, 18.735], [5.873, 3.807, 16.935], [2.283, 9.295, 22.75], [3.34, 5.54, 18.554], [3.427, 7.544, 22.327], [7.204, 0.544, 20.924], [4.675, 4.052, 20.74], [1.954, 0.544, 20.937], [2.757, 7.496, 17.209], [0.842, 2.294, 21.219], [8.605, 2.127, 18.232], [7.066, 5.807, 17.196], [6.247, 0.662, 17.301], [9.974, 9.291, 22.69], [8.678, 7.541, 22.316], [9.825, 4.205, 18.492], [7.531, 2.292, 22.739], [4.671, 0.585, 18.581], [4.331, 7.472, 18.615], [0.841, 9.294, 21.218], [4.921, 3.737, 15.039], [7.205, 4.044, 20.925], [3.506, 4.91, 15.922], [8.492, 4.256, 16.83], [3.343, 9.281, 18.889], [7.201, 7.542, 20.932], [3.427, 4.044, 22.326], [9.973, 5.792, 22.687], [8.678, 4.042, 22.315], [8.506, 5.793, 18.763], [1.896, 9.443, 15.289], [4.724, 5.795, 22.702], [5.816, 9.26, 19.005], [2.281, 5.795, 22.746], [4.663, 3.969, 18.661], [5.877, 5.739, 18.977], [8.179, 7.464, 16.872], [4.726, 9.297, 22.696], [6.087, 5.792, 21.223], [0.157, 8.153, 16.958], [0.506, 0.494, 17.283], [2.979, 0.479, 14.958], [0.121, 8.144, 14.804], [6.16, 7.552, 13.437], [1.136, 6.299, 15.361], [2.071, 5.694, 16.817], [8.285, 10.469, 11.839], [7.031, 8.595, 11.707], [6.494, 5.324, 15.015], [0.94, 4.031, 17.086], [6.28, 6.821, 10.586]]}, "structure_after_r2SCAN": {"cell_angstrom": [10.5, 10.5, 28.0], "elements": "Si Si O O Si O Si O Si Si O O O O O O Si O O Si O O Si O O O O O Si O O O O Si O O Si Si O O Si O Si Si O O Si Si O O O O O O Si O O O O O O O Si O O Si O Si Si O O Si O O O Hf Hf O Hf Hf O Hf Hf O O O O O O Hf O O O O O O O O O Hf Hf O O O Hf Hf O O O Hf O O O O Hf O Hf O O Hf Hf O Hf Hf Hf Hf O O O O O Hf O Hf O O O O O Hf O O O Hf O O Ta Y O O Ta O Y O O O", "tags": "101011110001111000100001101100000001100111100011101010011100011000010001112212221112122122111221222121121112122221211122121121211122221121211122111111111111", "positions_angstrom": [[0.758, 3.873, 12.062], [3.743, 7.962, 6.289], [9.312, 7.47, 13.031], [6.683, 7.696, 8.184], [9.18, 6.178, 12.065], [1.211, 7.737, 9.659], [6.22, 0.27, 14.339], [2.71, 5.615, 9.353], [7.82, 4.75, 7.342], [2.595, 2.684, 7.618], [5.491, 1.182, 6.455], [4.56, 2.664, 12.734], [4.836, 10.134, 14.936], [6.386, 1.896, 14.68], [6.095, 9.671, 10.259], [7.615, 5.301, 8.861], [2.109, 6.927, 8.599], [10.08, 1.79, 8.455], [7.774, 5.419, 12.487], [6.416, 6.373, 9.069], [4.412, 10.348, 8.417], [3.906, 3.559, 7.938], [4.159, 0.345, 6.881], [10.504, 0.075, 13.172], [5.83, 0.296, 12.747], [9.396, 4.462, 7.179], [4.912, 5.008, 13.039], [4.406, 1.161, 10.619], [6.806, 7.455, 6.572], [1.114, 6.364, 7.467], [6.284, 1.548, 8.952], [2.072, 2.208, 9.055], [2.573, 7.153, 5.437], [4.028, 4.717, 9.059], [5.128, 5.672, 8.406], [0.396, 3.472, 10.535], [10.091, 7.927, 9.715], [6.64, 1.864, 7.386], [7.368, 5.939, 6.317], [2.395, 4.114, 12.26], [10.474, 1.471, 14.057], [10.498, 5.263, 12.396], [9.809, 0.015, 11.626], [9.496, 8.738, 6.644], [3.752, 9.564, 5.989], [1.523, 3.654, 6.945], [4.533, 1.094, 12.175], [0.583, 2.086, 9.685], [4.457, 4.129, 10.51], [0.493, 5.216, 5.249], [1.372, 1.432, 14.922], [6.892, 3.44, 7.109], [0.183, 2.756, 13.081], [9.544, 8.254, 8.205], [1.056, 6.641, 5.874], [9.336, 6.687, 10.5], [9.865, 9.105, 10.789], [0.361, 0.932, 10.776], [3.296, 7.754, 7.853], [2.926, 1.389, 6.728], [8.011, 1.134, 6.989], [3.207, 0.442, 12.84], [3.999, 4.061, 12.022], [10.473, 7.84, 5.692], [5.292, 7.533, 5.957], [9.605, 1.288, 6.961], [10.063, 10.273, 6.579], [5.382, 0.365, 9.571], [0.107, 3.94, 6.241], [7.954, 8.522, 6.102], [10.096, 2.412, 5.852], [6.424, 5.915, 13.325], [3.451, 2.257, 18.19], [0.637, 9.035, 18.816], [2.112, 3.866, 20.575], [8.831, 0.364, 21.957], [7.712, 2.209, 16.301], [4.83, 7.37, 20.381], [3.585, 0.367, 21.966], [6.246, 2.116, 20.856], [5.784, 7.336, 16.732], [1.955, 9.089, 17.219], [1.875, 1.97, 16.977], [10.082, 3.869, 20.37], [3.179, 0.234, 16.793], [10.081, 0.368, 20.374], [4.881, 2.12, 22.333], [9.231, 1.654, 15.085], [4.83, 0.37, 20.378], [0.998, 5.617, 20.856], [0.733, 5.741, 18.381], [7.378, 9.795, 14.873], [0.706, 2.145, 18.736], [10.079, 7.368, 20.371], [2.111, 7.369, 20.576], [5.87, 2.151, 18.849], [10.129, 2.119, 22.33], [7.689, 9.118, 22.38], [7.688, 5.612, 22.385], [7.042, 8.956, 16.746], [6.245, 9.117, 20.858], [3.663, 2.131, 15.262], [8.643, 9.289, 18.016], [2.438, 2.117, 22.392], [9.724, 7.409, 18.158], [9.831, 0.362, 18.39], [6.06, 3.566, 16.666], [2.439, 9.117, 22.391], [3.437, 5.48, 18.52], [3.583, 7.367, 21.968], [7.36, 0.366, 20.565], [4.831, 3.874, 20.381], [2.11, 0.367, 20.578], [2.935, 7.308, 16.922], [0.998, 2.116, 20.86], [8.751, 2.012, 18.037], [7.209, 5.622, 16.88], [6.451, 0.503, 16.99], [10.13, 9.113, 22.331], [8.834, 7.363, 21.957], [9.898, 3.953, 18.147], [7.687, 2.114, 22.379], [4.818, 0.44, 18.253], [4.493, 7.336, 18.299], [0.997, 9.116, 20.859], [4.994, 3.547, 14.874], [7.361, 3.867, 20.566], [3.718, 4.498, 16.242], [8.598, 4.053, 16.529], [3.481, 9.118, 18.591], [7.357, 7.365, 20.573], [3.583, 3.866, 21.967], [10.129, 5.614, 22.328], [8.834, 3.864, 21.955], [8.699, 5.621, 18.449], [2.037, 9.198, 14.996], [4.88, 5.618, 22.342], [5.972, 9.094, 18.642], [2.437, 5.617, 22.387], [4.711, 3.844, 18.277], [6.023, 5.547, 18.612], [8.309, 7.271, 16.554], [4.882, 9.119, 22.337], [6.243, 5.614, 20.864], [0.335, 7.872, 16.581], [0.667, 0.29, 16.985], [3.055, 0.272, 14.709], [0.454, 7.683, 14.439], [6.202, 7.465, 13.322], [1.538, 5.95, 15.114], [2.151, 5.51, 16.8], [8.276, 10.716, 11.866], [7.144, 8.67, 11.7], [6.531, 5.197, 14.827], [1.005, 3.804, 16.802], [6.354, 6.848, 10.589]]}, "run_times": ["melt and quench of 2 cells with the learned potential PET-MAD, 64 runs (156 atoms): 2,221 to 5,518 s each on 4 vCPUs (AMD EPYC, Intel Xeon).", "r²SCAN relaxation, 127 runs (156 atoms): 96 to 543 s each on 16 vCPUs (AMD EPYC, Intel Xeon).", "HSE06 single point, 4 runs (156 atoms): 345 to 803 s each on 16 vCPUs (AMD EPYC, Intel Xeon)."]}